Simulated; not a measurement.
{"formula": "PrAlO3", "space_group": "R-3c", "property": "the elastic constants, and the bulk, shear and Young's moduli", "method": {"name": "small strains, starting from the crystal as relaxed in RPBE", "program": "our DFT code", "run_in": "RPBE", "as_run": ["Our DFT code strained the relaxed crystal, in RPBE."], "in_general": "The cell is strained slightly along each independent direction, its atoms are relaxed, and the elastic constants are read from the stresses, in the ground state's own method and magnetic order. The moduli are Hill's means for a dense polycrystal at 0 K. They say how a perfect crystal gives at first, and nothing of when it yields or breaks. Our DFT code, VASP or ABINIT gives the forces and stresses, and our own scripts fit the constants to them. Outside our DFT code they also relax the atoms, and they correct VASP's stress for its cutoff.", "caveats": ["Our PAW files hold the 4f electrons of Pr in the core, as those of a trivalent ion, so its 4f moments and levels are left out unless a method treats that shell by name."]}, "notes": ["Our DFT code strained the relaxed crystal, in RPBE."], "structure": {"cell": {"a": 5.448, "c": 13.197}, "sites": [["Pr", "6a", 0, 0, 0.25], ["Al", "6b", 0, 0, 0], ["O", "18e", 0.4501, 0, 0.25]], "relaxed_in": "RPBE", "starting_structure": "a calculated one from the Materials Project"}, "values": {"bulk_modulus_in_GPa": 171, "shear_modulus_in_GPa": 111, "Young's_modulus_in_GPa": 273}, "notes_on_the_results": {"notes": ["Elastic constants in GPa (atoms relaxed under strains of about 1%, x along a and y in the plane of a and b): C₁₁ = 328, C₁₂ = 107, C₁₃ = 76.9, C₃₃ = 357, C₄₄ = 105, C₁₄ = 25.6.", "A polycrystal, by Hill's mean: bulk modulus 171 GPa, shear modulus 111 GPa, Young's modulus 273 GPa, Poisson's ratio 0.23."]}, "run_times": {"this_calculation": ["Our DFT code, RPBE relaxation in a fixed cell for the elastic constants, 5 runs (10 atoms, 196 k-points): from 5 s (1 step) to 51 s (6 steps) on 4 vCPUs (AMD EPYC), summing to 1.8 min."]}}